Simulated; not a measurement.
{"property": "adsorption energy", "adsorbate": "NMe3", "adsorbate_name": "trimethylamine", "adsorbate_formula": "C3H9N", "surface": "α-quartz SiO₂(0001) with 9.7 geminal silanols per nm²", "series": ["Adsorption of ammonia and the methylamines on α-quartz SiO₂(0001) with 9.7 geminal silanols per nm², changing the number of methyl groups", "Adsorption of NMe3 on hydroxylated SiO₂, changing its form and face"], "definition": "The energy of the slab with one adsorbate, less those of the relaxed clean slab and the free adsorbate, so that a negative one means binding. It has no zero-point, thermal or spin–orbit term.", "method": "Plane-wave PAW DFT, with a dipole correction and Gaussian smearing of 0.01 eV, extrapolated to none. r²SCAN+rVV10 relaxed the slabs at a cutoff of 570 eV with the Γ point. rev-vdW-DF2, RPBE-D3, HSE06-D3 and ωB97M-V are self-consistent single points on those structures, at 510 eV (570 for ωB97M-V). D3 is the dftd3 library's, with zero damping for RPBE and Becke–Johnson damping for HSE06. The free adsorbate is in a box, at Γ, relaxed from a conformer that the learned potential OrbMol chose. The DFT code's cutoffs are the middle of a smooth edge, and its single points have its search for lower electronic states. The slab's runs have no spin, and that with the adsorbate was tested for a magnetic state.", "slab": "The slab was cut from the bulk crystal, with five planes of Si. Its lowest layers are held at the bulk's places, and their cut bonds are capped with OH. Its top was annealed with the learned potential PET-MAD-S 1.6, and r²SCAN+rVV10 then chose among several forms. Its cell has 35 Si, 84 O and 28 H, and one adsorbate on one side, which is 0.70 per nm².", "search": "The learned potential PET-MAD with D3 and another learned potential proposed poses from 240 starts and 48 further moves. DFT took a few steps in 10 trials, and went on to relax 5. The search was for the whole molecule, and didn't look for its reactions, whose products may lie much lower. Starts were put in contact, so a barrier may lie between the gas and a structure here.", "known_errors": "Against 14 measured energies of small molecules on hydroxylated silica, r²SCAN+rVV10 failed our check. It missed them by 0.51 eV on average (95% of their mean), mostly binding too strongly, and changes between like cases by 0.30 eV (326%). The other methods' errors in the energies were 83% in rev-vdW-DF2, 78% in RPBE-D3, 101% in HSE06-D3 and 93% in ωB97M-V. All but one of those cases set a powder against the best site of a small patch of glass, which has deep hollows and strained Si. They leave out additions across a Si–O bond, by a rule made after the first results. On quartz, the one crystal, r²SCAN+rVV10's error was 5%. In 76 adsorptions of molecules on silicon and, less often, its oxide and nitride, mostly weak ones, the mean differences from our values corrected to CCSD(T) were 8% (0.05 eV) for r²SCAN+rVV10, 10% for rev-vdW-DF2, 12% for ωB97M-V, 15% for RPBE-D3 and 17% for HSE06-D3. In 70 random cases, two searches that were at least as thorough as this one differed by over 0.05 eV in five (by up to 1.2 eV, or about 50%), and in a sixth only one of them found a minimum with the molecule whole. So a lower structure is missed in a few per cent or more. In 25 cases, 1.3 to 2 times the area moved the energy by 0.02 eV on average (1%), and 0.19 at most. In 27 cases on nine crystalline faces, a slab half as thick again moved it by 0.01 eV on average (1%) and 0.08 at most, but on rutile TiO₂(110) the thickness moved it by up to 0.3 eV (12%).", "adsorption_energy_eV": {"r²SCAN+rVV10": -0.77, "rev-vdW-DF2": -0.74, "RPBE-D3": -0.7, "HSE06-D3": -0.74, "ωB97M-V": -0.66}, "agreement": "The 5 functionals agree on the sign. They span 0.11 eV, or 14% of r²SCAN+rVV10's value.", "log10_of_the_desorption_rate_per_s": {"about": "Only an estimate, which takes the binding energy for the barrier. Its prefactor of 1e16 per second is assumed, and could be off by two or three powers of ten. Each 0.1 eV of error in the energy is about another, and r²SCAN+rVV10 mostly binds too strongly, so the true rate is probably higher, and may lie outside the range. A reaction may come first.", "150 °C": {"r²SCAN+rVV10": 7, "range_over_the_functionals": [7, 8]}, "300 °C": {"r²SCAN+rVV10": 9, "range_over_the_functionals": [9, 10]}}, "in_r²SCAN+rVV10": {"geometry": {"about": "A bond here is a distance within 0.4 Å of the sum of two covalent radii, or 0.3 Å with H.", "binding": "No atom of it is within bonding distance of the surface. It accepts 1 hydrogen bond.", "hydrogen_bonds_ang": [{"surface O–H···N": 1.43}], "height_of_its_lowest_C_over_the_outermost_O_ang": 2.29, "its_most_changed_bonds_free_and_adsorbed_ang": {"C–N": [[1.449, 1.465], [1.449, 1.465], [1.45, 1.463]]}, "largest_move_in_the_slab_but_for_H_ang": {"O": 0.28}, "shortest_distance_to_its_periodic_images_ang": 9.17}, "parts_of_the_energy_eV": {"straining_the_slab": 0.63, "straining_the_adsorbate": 0.02, "joining_the_two_in_those_shapes": -1.42}, "rVV10's_term_within_the_whole_eV": -0.22, "bader_charges_e": {"net_on_the_adsorbate's_atoms": 0.14, "at_its_closest_bonds_before_and_after": {"surface H (which had bonds to 1 O)": [0.64, 0.61], "adsorbate N (which had bonds to 3 C)": [-1.03, -1.07]}}, "dipole_of_the_free_adsorbate_debye": 0.49, "shift_of_the_vacuum_level_on_adsorption_eV": -0.81, "other_relaxed_structures": [{"binding": "No atom of it is within bonding distance of the surface, and it has no ordinary hydrogen bond.", "energy_from_the_same_zero_eV": -0.41}], "structure": {"about": "In Å, from the slab's nearest atom, with z along the outward normal.", "cell_ang": [[12.878, 0.0, 0.0], [-6.439, 11.153, 0.0], [0.0, 0.0, 30.0]], "adsorbate": ["C -0.98 -1.81 1.18", "N -0.44 -0.45 1.29", "C -1.46 0.49 1.77", "C 0.76 -0.42 2.13", "H -1.84 -1.81 0.53", "H -0.21 -2.47 0.77", "H -1.28 -2.19 2.17", "H -1.04 1.50 1.76", "H -1.77 0.24 2.79", "H -2.32 0.45 1.10", "H 1.51 -1.09 1.70", "H 0.53 -0.73 3.15", "H 1.16 0.59 2.14"], "nearest_atoms_of_the_slab": ["H 0.00 0.00 0.00", "H -3.40 -1.22 -1.19", "O 0.42 0.38 -0.93", "O -3.00 -0.34 -1.22", "H 1.46 -2.78 -1.15", "O -3.55 -3.01 -1.00", "O 1.85 -1.88 -1.20", "H 0.14 -4.71 -1.05", "O 1.10 -4.52 -1.01", "O -1.34 -2.92 -2.46", "Si -2.57 -3.85 -2.01", "O -4.44 1.93 -1.02", "H 0.65 1.97 -1.10", "Si -3.55 0.95 -2.00", "H -4.50 -3.23 -1.04", "Si 1.17 -0.60 -1.95", "H 3.85 -1.55 -1.01", "O -1.82 -5.09 -1.29", "O -2.25 1.79 -2.47", "O 0.98 2.91 -1.23"]}}, "orbital_levels_from_the_vacuum_eV": {"about": "A thin slab's edges differ from a thick crystal's, and may be those of either face. An empty level within 1.2 eV of the vacuum is left out.", "r²SCAN+rVV10": {"clean_slab_over_the_whole_zone": {"highest_filled": -8.37, "lowest_empty": -1.91}, "free_adsorbate": {"highest_filled": -5.11}, "with_the_adsorbate_on_the_mesh": {"highest_filled": -6.37, "shares_of_those_on_the_adsorbate": [0.69]}}, "HSE06": {"clean_slab_over_the_whole_zone": {"highest_filled": -9.29, "lowest_empty": -1.64}, "free_adsorbate": {"highest_filled": -5.85}, "with_the_adsorbate_on_the_mesh": {"highest_filled": -7.09, "shares_of_those_on_the_adsorbate": [0.7]}}}, "runs_below": "They are those on the slab with its adsorbate, and any that ran out of memory. The references' had like inputs, and are left out with their warnings. The first steps were stopped after six on purpose, which the DFT code can call a failure.", "run_times": ["relaxations with a learned potential, and not DFT (160 atoms): 19 s on one shared H100.", "search for poses with the learned potential PET-MAD-S 1.6.0 and D3 (160 atoms): 1,780 s on 16 vCPUs (AMD EPYC).", "r²SCAN+rVV10 first steps from several poses in the DFT code, 3 runs (160 atoms): 180 to 524 s each on 8 vCPUs (AMD EPYC).", "r²SCAN+rVV10 relaxation, 5 runs (160 atoms): 97 to 405 s each on 8 vCPUs (AMD EPYC).", "r²SCAN+rVV10 single point, 2 runs (160 atoms): 168 to 645 s each on 8 vCPUs (Intel Xeon).", "rev-vdW-DF2 and RPBE single points (160 atoms): 67 s on 8 vCPUs (Intel Xeon).", "HSE06 single point (160 atoms): 287 s on 8 vCPUs (AMD EPYC).", "run in the DFT code that needed more memory: 491 s on 8 vCPUs (Intel Xeon).", "ωB97M-V single point (160 atoms): 335 s on 16 vCPUs (AMD EPYC)."]}